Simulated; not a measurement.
{"formula": "Np3Si2", "space_group": "P4/mbm", "property": "Mössbauer parameters", "of": {"nucleus": "237Np"}, "method": {"name": "r²SCAN", "program": "dft", "known_error": "In our tests its isomer shifts missed 6 measured ones by 6 mm/s on average, of a range of 92."}, "notes": ["The parameters are for atoms at rest. They are calculated with harder PAW data than usual. Velocities are for the γ ray of 59.54 keV. The coupling is eQVzz, for the ground level's tabulated quadrupole moment Q of +3886 mb (Stone, IAEA, INDC(NDS)-0833, 2021). A site's number counts its element's sites in the structure's order.", "The isomer shift is against NpAl₂, from the density at the nucleus by a straight line that is fitted to the measured shifts of 6 sites. So few sites, of which only one is in a metal, make the known error itself unsure. The one of Np(VI) was missed by 16 mm/s when it was left out of the fit. We haven't compared this nucleus's calculated couplings with measured ones.", "Spin–orbit coupling is left out, which can move the gradients at and beside Np. In our tests it moved some heavy elements' by next to nothing, and Bi's in Bi₂Se₃ by over half.", "The gradients are those of the magnetic state, whose order, uneven filling of the orbitals or slight distortion can give a site a gradient or an asymmetry that the structure's symmetry forbids.", "The remaining notes are on the crystal's structure and ground state.", "A partly filled 5f shell has several states in r²SCAN, and a calculation can end in one that is up to 0.1 eV per atom above the lowest, with another gap and another ranking of the magnetic orders. In our tests, r²SCAN's volumes for metals with moments on uranium, plutonium or americium ran from 6% too small to 15% too large.", "The ground state's moments on neptunium are the spins alone, without the orbital moments that spin–orbit coupling brings. The real moments on neptunium, and their order, may be quite different, and in many such metals they vanish.", "DFT can miss strong correlation in the 5f bands of neptunium, so the real states at the Fermi level may be quite different.", "r²SCAN can give a metal moments that are too large, or that the real one lacks, and can choose the wrong order."], "caution": "The crystal's structure or ground state is in some doubt; see the notes after the results.", "values": {"sites": {"Np1": {"isomer_shift_mm_per_s": -6, "quadrupole_coupling_mm_per_s": null}, "Np2": {"isomer_shift_mm_per_s": 5, "quadrupole_coupling_mm_per_s": null}}, "mean_isomer_shift_mm_per_s": 1}, "structure": {"cell": {"a": 7.55, "c": 4.205}, "sites": [["Np", "2a", 0, 0, 0], ["Np", "4h", 0.1801, 0.6801, 0.5], ["Si", "4g", 0.3874, 0.8874, 0]], "relaxed_in": "r²SCAN", "starting_structure": "a calculated one from the Materials Project"}, "ground_state": {"method": "r²SCAN", "program": "dft", "energy_above_hull_meV_per_atom": 0, "magnetic_order": "ferromagnetic", "kind_of_order_is_decided_in_this_method": false}, "notes_on_the_results": {"notes": ["At Np1 the calculation gives a quadrupole coupling eQVzz of +103.27 mm/s, from Vzz = +52.8 along c and η = 0.10, with Vzz in 10²¹ V/m².", "At Np2 the calculation gives a quadrupole coupling eQVzz of +74.16 mm/s, from Vzz = +37.9 at right angles to c and η = 0.26, with Vzz in 10²¹ V/m².", "No quadrupole coupling is given as a value, since the f shell may be partly filled, and this calculation can't be relied on for which of its orbitals are filled.", "No hyperfine field is given, since at Np it usually comes mostly from the 5f electrons' orbital moment, which needs spin–orbit coupling.", "The remaining notes are on the crystal's structure and ground state.", "The magnetic order is undecided, since an order that lay near or below parallel spins in rougher runs has no final run on this structure.", "A distortion to a lower symmetry strains the crystal by up to 0.3% and shifts atoms by up to 0.02 Å, which is averaged out in the structure that is given."]}, "run_times": {"this_property": ["r²SCAN single point with electric field gradients, 2 runs (20 atoms, spin-polarised, 800 eV cutoff): 20 min (200 k-points) and 23 min (392 k-points) on 32 vCPUs."]}}